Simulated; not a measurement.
{"formula": "Rb3NdV2O8", "space_group": "P-3m1", "property": "relaxed structure and formation energy", "method": {"name": "r²SCAN", "program": "our DFT code", "known_error": "On compounds of trivalent lanthanides with 4f in the core in our tests, it missed measured volumes by 1.5% and five formation enthalpies by 0.1 eV per atom on average. Its competing phases and elements may have used any of our builds. Put on one zero, their energies agreed within 0.13 meV per atom in nine of ten, but about one magnetic run in fifty ended in another state."}, "notes": ["A learned potential took the relaxation's first steps, and DFT finished it. No distortion of lower symmetry was looked for, except any that an order of spins or orbitals brings, so the crystal may be unstable against one.", "The hull is built from a list of measured and predicted phases of these elements, in the same method. Most of those were relaxed by a learned potential and then loosely by DFT, which in a few left the potential's cell as it was.", "A label such as Rb1 counts that element's sites, in the structure's order.", "The formation energy is relative to bcc Rb, double hcp Nd, bcc V and O₂ molecules.", "Our list of phases has no other structure of this formula, so none was compared.", "Nd is calculated as trivalent, with its 4f electrons held in the core, so their moment and levels are left out. Its PAW file is pslibrary's, regenerated with an added f projector that was set by agreement with VASP.", "Holding 4f in the core leaves false steps in formation energy from one lanthanide to the next. In our tests against measurement, and relative to La₂O₃, the sesquioxides in plain r²SCAN are bound too weakly by 0.4 eV for each Pr, 0.25 for Nd and 0.1 for Sm, and too strongly by up to 0.1 for Tb to Er and 0.2 for Tm. Gd's and Lu's, with 4f in the valence, are 0.15 and 0.2 too weak on that scale. The steps are smaller in alloys. The energy above the hull mostly cancels these steps. A frozen 4f shell overstates the lanthanides' contraction. In our r²SCAN tests against measured cells, insulators' volumes were typically 2% too large with Pr or Nd and 1 to 2% too small with Dy to Tm, against 0.5% too large with Y, La or Lu.", "The gap in r²SCAN is usually too narrow, but the 4f levels that are left out, above all Pr's and Tb's, can really lie inside a wide gap, and make the real one narrower still."], "values": {"formation_energy_eV_per_atom": -2.751, "energy_above_hull_meV_per_atom": 0, "band_gap_eV": 3.81, "gap_is_direct": false, "least_direct_gap_eV": 3.89, "density_g_per_cm3": 4.1, "volume_Å3_per_atom": 18.25, "magnetic_order_without_4f_moments": "none", "dimensions_of_bonding": 3, "is_polar": false, "nearest_neighbours_Å": {"V–O": 1.65, "Nd–O": 2.36, "Rb–O": 2.71}, "neighbours": {"Rb1": "12 O (6 at 3.18 and 6 at 3.54 Å)", "Rb2": "10 O (1 at 2.71, 6 at 3.06 and 3 at 3.37 Å)", "Nd": "6 O at 2.36 Å [NdO₆ octahedron]", "V": "4 O (1 at 1.65 and 3 at 1.74 Å) [VO₄ tetrahedron]", "O1": "1 V at 1.65 Å and 4 Rb (1 at 2.71 and 3 at 3.54 Å)", "O2": "1 V at 1.74 Å, 1 Nd at 2.36 Å and 4 Rb (2 at 3.06, 1 at 3.18 and 1 at 3.37 Å)"}, "shortest_distances_of_other_pairs_Å": {"Rb–V": 3.55, "Rb–Nd": 3.85}, "lowest_mixture_of_other_formulas": [{"formula": "Rb3VO4", "space_group": "Pnma", "share_of_atoms": 0.571, "formation_energy_eV_per_atom": -2.35, "structure_is_from": "Alexandria"}, {"formula": "NdVO4", "space_group": "I4_1/amd", "share_of_atoms": 0.429, "formation_energy_eV_per_atom": -3.252, "structure_is_from": "the Materials Project"}], "energy_above_that_mixture_meV_per_atom": -15}, "structure": {"cell": {"a": 6.107, "c": 7.909}, "sites": [["Rb", "1a", 0, 0, 0], ["Rb", "2d", "1/3", "2/3", 0.3041], ["Nd", "1b", 0, 0, 0.5], ["V", "2d", "1/3", "2/3", 0.7529], ["O", "2d", "1/3", "2/3", 0.9612], ["O", "6i", 0.179, 0.821, 0.6775]], "relaxed_in": "r²SCAN", "before_relaxation": {"source": "a guess, made by putting other elements into another crystal's structure, and relaxing or resizing it with learned potentials", "space_group": "P-3m1", "cell": {"a": 6.124, "c": 7.999}, "sites": [["Rb", "1a", 0, 0, 0], ["Rb", "2d", "1/3", "2/3", 0.296], ["Nd", "1b", 0, 0, 0.5], ["V", "2d", "1/3", "2/3", 0.7482], ["O", "2d", "1/3", "2/3", 0.9567], ["O", "6i", 0.1778, 0.8222, 0.6741]]}}, "notes_on_the_results": {"notes": ["Through its 6 O, Nd shares corners with 6 V. Through its 4 O, V shares corners with 3 Nd. That count leaves out Rb.", "The relaxed crystal is itself among the listed phases, one built by analogy with a form of Rb₃YV₂O₈.", "No moments survive from a start with parallel spins.", "The band gap is indirect, from M to Γ. The least direct gap lies at Γ."]}, "run_times": {"relaxation_and_ground_state": ["The learned potential PET-OMat, first guess at the structure, which DFT may not use (14 atoms): 7 s on 4 vCPUs (Intel Xeon).", "Our DFT code, r²SCAN single point, 2 runs (14 atoms): 16 s (36 k-points, spin-polarised) and 18 s (144 k-points) on 4 vCPUs (Intel Xeon).", "Our DFT code, r²SCAN relaxation (14 atoms, 36 k-points, 6 steps): 13 s on 4 vCPUs (Intel Xeon).", "Our DFT code, r²SCAN single point with band energies, 2 runs (14 atoms, 36 k-points): 8 s (bands at 13 k-points) and 15 s (bands at 38 k-points) on 4 vCPUs (Intel Xeon).", "Together these used 5.1 vCPU-minutes."]}}